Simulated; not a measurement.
{"material": "amorphous Si₃₇As₃₃Se₃₀", "family": "selector and phase-change alloys", "design": {"base": "Se", "second": "Si", "second_percent": 37, "third": "As", "third_percent": 33, "fourth": null, "fourth_percent": 0}, "nominal_atomic_percent": {"As": 33.0, "Se": 30.0, "Si": 37.0}, "method": "One cell of this glass, which learned potentials quenched from the melt and DFT then relaxed. One cell's values scatter about the glass's. The melts were cooled under a load, which was chosen to bring six trial glasses near their measured densities. So fast a quench leaves more disorder than a real glass has, and the composition may really crystallise or unmix. VASP then calculated the cells in r²SCAN+rVV10 at one k-point, without spin. A cell counts as relaxed if no force is over 0.15 eV/Å. A learned potential proposes how the ions follow a strain or a field, and directions in which it slides are pinned. That can leave one cell's modulus a fifth too high. The moduli are Voigt's averages, an upper bound. Neighbours are counted within 0.4 Å of the sum of their covalent radii but not across four-membered rings, and their means are over the atoms. The mean bond length averages each kind of bond's median. The formation energy is from the elements' crystals and molecules, whose runs had their own cutoff and k-meshes, with no correction. The electrons' responses are plain r²SCAN's. The spectrum is of independent electrons on a finer mesh, with the empty bands raised by HSE06's shift. Tauc's line is fitted where α is 100,000 to 400,000 per cm. The index is at 1550 nm, from that spectrum alone. The index leaves out the defects' absorption, below the Tauc gap or under 0.25 eV in r²SCAN. A nearly gapless cell's index can be a fifth from the others'.", "check_against_measurements": {"summary": "Against measurements on chalcogenide films and glasses, this method's mean error, and its root-mean-square error in a change, were: density 3% low and 4% (32 cases, and 1 with no value); Young's modulus 14% low and 20% (32 cases); index 7% high and 11% (18 cases); dielectric constant κ 4% high and 24% (8 cases, and 2 with no value); Tauc gap 22% low and 29% (27 cases). Over amorphous materials of all sorts, they were 1% high and 2% for 50 bond lengths, and 1% high and 13% for 53 coordination numbers. Between like materials the Tauc gap did no better than predicting no change. There were too few cases to judge dielectric constant κ. No formation energy or thermal conductivity was compared.", "properties": {"density": {"bar": "met", "least_change_taken_as_resolved": "10%"}, "Young's modulus": {"bar": "missed, with an error in a change of 20%, against a bar of 13% and 44% for predicting no change", "least_change_taken_as_resolved": "22%"}, "refractive index": {"bar": "missed, with an error in a change of 11%, against a bar of 3.5% and 22% for predicting no change", "least_change_taken_as_resolved": "13%"}, "mean bond length": {"bar": "missed, with an error in a change of 2.7% among films, against a bar of 2% and 22% for predicting no change", "least_change_taken_as_resolved": "4%"}, "mean coordination number": {"bar": "missed, with an error in a change of 13% (15% among films), against a bar of 10% and 69% for predicting no change", "least_change_taken_as_resolved": "17%"}}, "failed": {"Tauc gap, between like materials": "an error in a change of 29%, against a bar of 9% and 24% for predicting no change"}}, "atoms_in_the_cell": {"As": 34, "Se": 31, "Si": 38}, "density_g_per_cm3": 3.634, "youngs_modulus_gpa": 35.579, "mean_coordination": 3.049, "mean_bond_length_angstrom": 2.366, "formation_energy_ev_per_atom": -0.117, "bulk_modulus_gpa": 23.241, "shear_modulus_gpa": 14.29, "failures": [], "structure_from_the_learned_potential": {"cubic_cell_side_angstrom": 13.978, "positions_angstrom": {"As": [[9.204, 1.889, 7.193], [3.251, 4.439, 3.14], [9.767, 0.609, 10.396], [1.231, 13.665, 2.974], [6.411, 2.432, 10.17], [10.66, 5.113, 6.043], [12.939, 0.551, 8.398], [5.917, 13.29, 12.341], [9.824, 12.082, 1.877], [11.656, 8.893, 2.272], [8.619, 11.4, 5.39], [1.417, 3.267, 4.25], [10.322, 4.103, 2.309], [13.277, 2.482, 6.942], [7.464, 0.774, 13.623], [10.462, 7.463, 0.608], [2.355, 11.639, 11.937], [0.122, 8.367, 1.907], [6.732, 9.597, 11.569], [1.546, 8.903, 10.424], [13.83, 6.533, 5.71], [10.555, 12.913, 12.064], [13.11, 1.63, 12.371], [5.324, 4.222, 11.463], [3.767, 11.505, 9.854], [1.2, 0.143, 9.533], [13.293, 12.101, 0.456], [2.345, 13.576, 13.503], [8.366, 2.915, 3.633], [5.027, 3.553, 4.541], [7.266, 12.818, 8.828], [7.115, 13.37, 5.185], [10.101, 0.758, 5.212], [3.105, 1.821, 12.664]], "Se": [[6.678, 7.003, 13.265], [10.638, 9.278, 10.831], [4.061, 7.52, 1.823], [5.251, 13.829, 2.006], [4.451, 0.679, 7.43], [4.418, 7.266, 5.646], [11.198, 3.85, 9.708], [0.746, 7.071, 9.053], [8.015, 10.483, 13.39], [1.593, 5.165, 0.375], [0.694, 8.421, 12.652], [4.248, 10.453, 0.209], [0.966, 3.536, 9.716], [13.864, 10.442, 9.477], [4.39, 10.97, 6.709], [9.099, 3.927, 12.66], [10.797, 11.778, 8.164], [6.319, 10.174, 3.268], [2.487, 10.376, 3.6], [12.59, 11.91, 5.033], [5.017, 7.361, 9.789], [8.097, 8.998, 7.98], [7.252, 5.23, 7.042], [10.865, 1.347, 0.901], [1.092, 1.975, 2.202], [8.621, 6.413, 10.259], [12.449, 5.328, 12.364], [2.317, 13.825, 5.126], [3.656, 4.249, 7.797], [7.455, 6.671, 3.358], [5.98, 3.927, 1.052]], "Si": [[5.614, 12.306, 3.699], [0.919, 7.444, 3.972], [13.8, 5.003, 3.911], [13.889, 5.984, 1.726], [4.431, 12.715, 0.205], [11.893, 1.733, 10.273], [0.429, 12.247, 10.753], [5.742, 12.801, 7.039], [10.149, 10.576, 12.601], [8.506, 8.687, 10.188], [6.074, 11.662, 10.528], [11.719, 3.98, 4.227], [6.718, 4.475, 3.158], [8.224, 1.986, 11.738], [9.527, 13.652, 0.109], [12.213, 1.738, 4.938], [11.126, 3.291, 7.494], [11.805, 13.44, 1.816], [13.002, 13.825, 3.785], [9.054, 6.034, 1.859], [1.199, 1.837, 11.218], [3.952, 5.313, 9.823], [8.659, 3.81, 5.821], [3.152, 6.73, 3.794], [8.623, 11.194, 7.746], [11.864, 5.54, 0.617], [6.522, 6.22, 11.129], [10.62, 12.574, 5.999], [1.702, 5.562, 10.506], [4.728, 0.992, 11.104], [7.701, 5.108, 0.138], [4.303, 9.684, 2.356], [3.629, 13.822, 9.384], [12.913, 13.202, 12.353], [11.371, 10.672, 0.657], [5.107, 5.147, 6.258], [0.613, 6.133, 12.527], [3.613, 11.972, 4.798]]}}, "structure_relaxed_by_dft": {"cubic_cell_side_angstrom": 14.044, "positions_angstrom": {"As": [[9.258, 1.914, 7.349], [3.175, 4.484, 3.113], [9.764, 0.667, 10.499], [1.209, 13.76, 3.05], [6.481, 2.439, 10.305], [10.641, 5.134, 6.111], [12.569, 0.495, 8.449], [6.07, 13.359, 12.505], [9.989, 12.17, 1.842], [11.847, 9.027, 2.285], [8.66, 11.426, 5.459], [1.283, 3.392, 4.225], [10.127, 3.849, 2.445], [13.29, 2.356, 7.029], [7.613, 0.757, 13.813], [10.482, 7.552, 0.756], [2.378, 11.756, 11.971], [0.12, 8.364, 1.709], [6.83, 9.664, 11.687], [1.779, 8.998, 10.312], [13.581, 6.708, 5.491], [10.643, 12.936, 12.033], [13.267, 1.646, 12.32], [5.351, 4.215, 11.563], [3.927, 11.57, 9.989], [1.235, 0.109, 9.218], [13.464, 12.181, 0.398], [2.435, 13.692, 13.535], [8.266, 2.89, 3.794], [4.929, 3.609, 4.548], [7.343, 12.807, 8.887], [7.15, 13.389, 5.259], [10.062, 0.757, 5.344], [3.092, 1.847, 12.59]], "Se": [[6.756, 7.01, 13.386], [10.665, 9.281, 10.867], [4.074, 7.566, 1.839], [5.19, 13.913, 2.095], [4.561, 0.682, 7.546], [4.294, 7.289, 5.662], [11.259, 3.922, 9.777], [0.978, 7.1, 9.057], [8.128, 10.499, 13.517], [1.442, 5.071, 0.321], [1.57, 8.389, 12.645], [4.286, 10.528, 0.214], [0.92, 3.538, 9.645], [13.852, 10.427, 9.785], [4.353, 11.046, 6.805], [9.223, 3.914, 12.826], [10.842, 11.652, 8.201], [6.312, 10.257, 3.266], [2.465, 10.441, 3.628], [12.601, 12.031, 5.065], [5.005, 7.367, 9.948], [8.065, 8.966, 8.078], [7.227, 5.328, 7.06], [11.091, 1.351, 0.786], [1.017, 1.989, 2.228], [8.628, 6.379, 10.352], [12.588, 6.101, 12.19], [2.325, 13.898, 5.197], [3.669, 4.278, 7.851], [7.497, 6.651, 3.384], [6.067, 3.919, 1.078]], "Si": [[5.61, 12.361, 3.767], [0.804, 7.481, 3.813], [13.658, 5.087, 3.788], [13.734, 5.987, 1.543], [4.508, 12.794, 0.239], [11.885, 1.763, 10.306], [0.496, 12.416, 10.697], [5.766, 12.851, 7.136], [10.242, 10.588, 12.666], [8.532, 8.673, 10.286], [6.188, 11.716, 10.653], [11.638, 3.969, 4.261], [6.684, 4.49, 3.226], [8.258, 2.017, 11.91], [9.721, 13.726, 0.05], [12.179, 1.76, 5.026], [11.192, 3.307, 7.566], [11.977, 13.531, 1.781], [13.027, 13.95, 3.835], [9.178, 5.973, 1.953], [1.232, 1.714, 11.006], [4.006, 5.291, 9.893], [8.649, 3.825, 5.965], [3.076, 6.775, 3.779], [8.643, 11.148, 7.808], [11.77, 5.571, 0.301], [6.546, 6.22, 11.257], [10.646, 12.637, 6.114], [1.756, 5.484, 10.522], [4.841, 0.937, 11.215], [7.813, 5.119, 0.196], [4.279, 9.745, 2.368], [3.673, 13.884, 9.524], [13.027, 13.297, 12.339], [11.532, 10.748, 0.621], [5.075, 5.191, 6.282], [0.777, 6.237, 12.511], [3.601, 12.02, 4.866]]}}, "run_times": ["melt and quench on a learned NEP in LAMMPS, and an anneal on PET-MAD-S 1.6, 6 runs (97 to 103 atoms): 1,093 to 1,245 s each on 4 vCPUs (AMD EPYC).", "r²SCAN+rVV10 relaxation in VASP, 6 runs (97 to 103 atoms): 298 to 1,197 s each on 16 vCPUs (AMD EPYC, Intel Xeon).", "r²SCAN response to a field in VASP, with no result, 2 runs: 116 to 204 s each on 16 vCPUs (AMD EPYC).", "r²SCAN+rVV10 elastic constants in VASP, 6 runs (97 to 103 atoms): 565 to 989 s each on 16 vCPUs (AMD EPYC, Intel Xeon).", "HSE06 levels in VASP, 4 runs (97 to 103 atoms): 137 to 1,381 s each on 16 vCPUs (AMD EPYC, Intel Xeon).", "r²SCAN optical spectrum in VASP, 4 runs (97 to 103 atoms): 397 to 598 s each on 16 vCPUs (AMD EPYC, Intel Xeon).", "r²SCAN response to a field in VASP, 2 runs (97 to 103 atoms): 1,421 to 1,998 s each on 16 vCPUs (AMD EPYC).", "r²SCAN+rVV10 force constants in VASP, 2 runs (97 to 103 atoms): 461 to 719 s each on 16 vCPUs (AMD EPYC)."]}